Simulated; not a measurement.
{"material": "amorphous SiO₂/largely crystalline HfO₂ with an oxide layer of 50% Ca and 50% Ta", "family": "dipole layers between amorphous silica and largely crystalline hafnia", "design": {"dopant": "Ta", "codopant": "Ca", "share": 50}, "added_cations_1e14_per_cm2": {"Ca": 3.63, "Ta": 3.63}, "method": "Learned potentials made this structure. NEP89 quenched the two films, and PET-MAD relaxed them, and then, with every mass set to 25 u, melted the middle of the stack at 5000 K, held it at 3200 K for 4.5 ps, cooled it to 1400 K in 9 ps and then to 100 K, and relaxed it. r²SCAN at 500 eV (PAW, Γ point, dipole correction) then relaxed it for up to 12 steps, towards 0.12 eV/Å. Atoms tagged 0 stayed where the potentials put them, and those tagged 2 moved as one body. The undoped stacks' and crystalline oxides' values were calculated beforehand in the DFT code, with the same PAW files. A threshold shift is the vacuum step of a blank, which is the same stack with a layer of HfO₂, less this stack's.", "check_against_measurements": "This method missed its check: for six elements, differences between mean shifts were 0.32 V off, where 0.25 was allowed and predicting no change gives 0.44. That supports a large change's direction, and not its size. The other quantities are unchecked. No measured shift was compared for Ca.", "limits": "There is no silicon channel, gate metal or fixed charge, and the layer was put at the interface by hand. The potentials have no explicit long-range electrostatics. PET-MAD's energies favour large dipoles more than r²SCAN's do, so it probably exaggerates differences between layers. The slab's free faces can set its gap. The melt's height is fixed by an assumed volume for each oxide, which the added thickness mostly repeats.", "note": "This is one small glass. Its step scatters from glass to glass by 0.6 to 1.2 V, depending on the layer, so only the mean of many is a prediction. A state's shares are as the DFT code divides it among the atoms, and another division would give other shares.", "zero_of_the_shifts": "The blank only adds HfO₂ to HfO₂, which should shift nothing, yet its vacuum step lies 0.26 ± 0.05 V from that of the stack with no layer, for an unknown cause. So the zero of these shifts is unsure by about that much, and those from the blank were mostly more negative than the measured ones.", "threshold_shift_of_all_cells_V": {"mean": -0.554, "standard_error": 0.076, "cells": 128, "mean_from_the_stack_with_no_layer": -0.289}, "r2SCAN": {"vacuum_step_hafnia_less_silica_eV": -1.112, "slab_gap_eV": 3.924, "highest_filled_state_shares": {"Si": 0.0, "O": 0.94, "Hf": 0.05, "Ca": 0.01, "Ta": 0.01}, "lowest_empty_state_shares": {"Si": 0.0, "O": 0.34, "Hf": 0.07, "Ca": 0.02, "Ta": 0.57}, "threshold_shift_V": -0.431, "largest_force_left_eV_per_angstrom": 0.116, "dopants": {"Ca": {"effective_coordination_number": 5.67, "oxygen_bond_angstrom": 2.398, "share_of_its_oxygens_on_Si": 0.24, "share_of_its_oxygens_on_Hf": 0.64}, "Ta": {"effective_coordination_number": 4.73, "oxygen_bond_angstrom": 1.926, "share_of_its_oxygens_on_Si": 0.06, "share_of_its_oxygens_on_Hf": 0.65}}, "Si_O_Si_bridges": 46, "oxygens_on_one_Si": 4, "O_O_bonds": 0}, "structure_from_the_learned_potentials": {"cell_angstrom": [10.5, 10.5, 29.0], "elements": "Si O Si Si Si O O O O Si O O Si O O O O O Si O O Si O O Si Si O Si O Si O O O O Si O O Si O Si O O O Si Si O Si Si Si O Si O O O Si O O O O O O O O Si O O O O O Si O O Hf O Hf O O O O O O Hf O O O Hf Hf O Hf O O Hf Hf Hf O O Hf O Hf O O Hf Hf Hf O Hf O O O Hf O O Hf Hf Hf O O O O O O Hf O O Hf O O O O O O O O O O Hf O O Hf Hf O O O O O O O Ca O Ta O O Ta O Ta O Ca O O Ca O Ca O O O Ta", "tags": "0000100111000100000111001101100111011011100001101100001110011011110010002212121222122121222221112111211221222211221221211221112222211111121111111111111111111111111111", "positions_angstrom": [[8.664, 9.329, 6.195], [10.185, 8.838, 6.134], [7.684, 6.596, 6.048], [7.259, 2.282, 8.474], [7.999, 8.736, 11.587], [2.057, 10.131, 6.116], [5.978, 1.662, 7.681], [2.701, 5.411, 11.254], [4.546, 7.082, 11.857], [2.831, 2.402, 9.008], [9.453, 3.037, 5.202], [3.985, 9.291, 7.592], [4.941, 5.082, 6.222], [9.865, 10.105, 9.355], [10.035, 4.465, 7.451], [1.264, 8.725, 8.18], [8.048, 9.364, 7.715], [1.68, 3.224, 8.248], [7.469, 8.053, 8.515], [3.883, 9.291, 12.843], [3.565, 7.267, 9.39], [2.832, 8.644, 13.949], [6.226, 5.941, 5.705], [8.746, 0.332, 5.585], [5.308, 4.306, 9.072], [3.905, 6.268, 10.615], [8.416, 2.32, 7.359], [9.115, 0.643, 10.362], [4.248, 3.123, 9.124], [5.539, 1.998, 6.135], [4.389, 0.881, 5.864], [0.4, 6.082, 12.342], [0.536, 8.018, 10.616], [7.894, 1.461, 9.696], [3.386, 0.126, 6.906], [2.392, 2.21, 10.532], [0.515, 4.931, 9.903], [2.026, 5.938, 6.069], [8.392, 10.297, 11.526], [4.963, 8.674, 11.84], [6.811, 3.734, 9.02], [6.88, 1.986, 5.212], [7.811, 8.13, 5.447], [4.512, 8.522, 8.893], [0.859, 4.606, 8.365], [10.302, 1.543, 10.985], [1.378, 1.172, 11.231], [1.22, 8.806, 6.559], [1.112, 4.918, 11.42], [5.121, 5.224, 10.371], [9.922, 4.499, 5.822], [8.8, 5.603, 5.426], [1.813, 5.718, 7.67], [5.887, 7.891, 8.374], [0.272, 7.69, 12.192], [0.992, 3.647, 12.32], [5.504, 8.858, 15.957], [4.932, 5.23, 7.825], [3.539, 5.602, 5.603], [1.706, 10.285, 10.398], [1.778, 0.94, 12.758], [0.9, 5.006, 5.305], [4.814, 9.291, 10.317], [0.737, 9.267, 9.606], [7.893, 8.082, 10.082], [9.192, 8.046, 12.46], [4.967, 3.49, 5.911], [1.839, 7.519, 5.816], [1.402, 8.348, 13.159], [8.409, 1.913, 5.788], [7.998, 6.759, 7.663], [3.024, 1.074, 8.149], [6.058, 5.393, 22.273], [7.17, 3.644, 21.982], [4.659, 10.381, 19.614], [9.891, 0.141, 21.785], [0.452, 1.918, 20.202], [7.5, 1.894, 23.796], [0.431, 8.978, 20.14], [4.691, 1.891, 23.748], [9.89, 3.636, 21.78], [3.394, 0.141, 23.371], [2.95, 1.57, 16.384], [1.922, 0.14, 21.979], [7.171, 0.146, 21.983], [4.716, 6.992, 16.308], [0.806, 1.89, 22.262], [6.62, 5.92, 16.234], [0.808, 8.891, 22.264], [2.25, 8.892, 23.794], [2.249, 1.893, 23.787], [8.646, 3.641, 23.369], [0.808, 5.39, 22.262], [9.757, 3.562, 19.67], [5.549, 2.048, 16.409], [5.52, 3.917, 18.102], [6.059, 8.895, 22.271], [3.222, 7.009, 17.755], [9.575, 7.39, 19.654], [0.524, 7.112, 18.282], [4.642, 0.144, 21.788], [7.004, 5.514, 18.32], [4.379, 7.308, 19.704], [8.645, 0.143, 23.371], [7.502, 5.392, 23.798], [4.391, 3.89, 19.741], [9.944, 1.892, 23.741], [4.692, 5.392, 23.747], [1.92, 7.141, 21.98], [6.056, 1.894, 22.272], [4.214, 5.124, 15.765], [6.066, 0.155, 18.085], [3.394, 7.14, 23.372], [3.392, 3.641, 23.371], [9.792, 0.21, 19.669], [9.889, 7.14, 21.781], [4.692, 8.89, 23.744], [5.833, 5.364, 20.134], [2.249, 5.391, 23.793], [5.822, 8.857, 20.195], [5.364, 1.946, 19.904], [8.648, 7.141, 23.372], [7.502, 8.897, 23.798], [9.13, 5.816, 15.017], [3.966, 3.307, 16.481], [0.657, 1.61, 15.212], [4.641, 7.141, 21.788], [9.944, 5.389, 23.737], [4.641, 3.641, 21.789], [1.921, 3.643, 21.976], [9.944, 8.886, 23.74], [8.557, 9.076, 19.326], [8.4, 1.94, 19.466], [7.796, 3.873, 17.299], [2.945, 3.702, 18.22], [1.885, 5.493, 18.372], [3.258, 5.58, 19.935], [7.17, 7.144, 21.988], [4.629, 0.161, 16.239], [6.822, 2.047, 18.058], [5.765, 7.18, 18.181], [0.084, 8.332, 15.909], [8.575, 5.358, 19.647], [10.451, 3.249, 17.78], [3.261, 8.874, 19.896], [8.211, 1.082, 16.836], [1.06, 5.452, 16.409], [7.348, 8.965, 17.395], [3.51, 7.305, 14.578], [2.578, 1.391, 14.442], [0.66, 5.12, 19.992], [3.614, 10.276, 17.911], [9.945, 1.844, 16.613], [6.528, 8.683, 12.28], [10.11, 6.723, 16.448], [8.576, 6.954, 17.677], [1.722, 9.144, 17.763], [6.504, 4.273, 14.039], [2.662, 9.764, 15.135], [0.528, 4.093, 14.4], [4.371, 0.971, 14.312], [4.324, 5.008, 13.534], [0.097, 0.395, 17.829], [2.907, 3.302, 14.493], [9.081, 3.129, 15.23], [7.719, 4.519, 15.352]]}, "structure_after_r2SCAN": {"cell_angstrom": [10.5, 10.5, 29.0], "elements": "Si O Si Si Si O O O O Si O O Si O O O O O Si O O Si O O Si Si O Si O Si O O O O Si O O Si O Si O O O Si Si O Si Si Si O Si O O O Si O O O O O O O O Si O O O O O Si O O Hf O Hf O O O O O O Hf O O O Hf Hf O Hf O O Hf Hf Hf O O Hf O Hf O O Hf Hf Hf O Hf O O O Hf O O Hf Hf Hf O O O O O O Hf O O Hf O O O O O O O O O O Hf O O Hf Hf O O O O O O O Ca O Ta O O Ta O Ta O Ca O O Ca O Ca O O O Ta", "tags": "0000100111000100000111001101100111011011100001101100001110011011110010002212121222122121222221112111211221222211221221211221112222211111121111111111111111111111111111", "positions_angstrom": [[8.664, 9.329, 6.195], [10.185, 8.838, 6.134], [7.684, 6.596, 6.048], [7.259, 2.282, 8.474], [7.924, 8.77, 11.585], [2.057, 10.131, 6.116], [5.978, 1.662, 7.681], [2.679, 5.446, 11.264], [4.426, 7.208, 11.86], [2.831, 2.4, 9.019], [9.453, 3.037, 5.202], [3.985, 9.291, 7.592], [4.941, 5.082, 6.222], [9.827, 10.118, 9.293], [10.035, 4.465, 7.451], [1.264, 8.725, 8.18], [8.048, 9.364, 7.715], [1.68, 3.224, 8.248], [7.469, 8.053, 8.515], [3.783, 9.516, 12.761], [3.544, 7.284, 9.377], [2.628, 8.992, 13.84], [6.226, 5.941, 5.705], [8.746, 0.332, 5.585], [5.302, 4.331, 9.095], [3.885, 6.312, 10.619], [8.416, 2.32, 7.359], [9.08, 0.645, 10.311], [4.232, 3.152, 9.171], [5.539, 1.998, 6.135], [4.389, 0.881, 5.864], [0.406, 6.16, 12.357], [0.408, 8.013, 10.559], [7.814, 1.41, 9.687], [3.386, 0.126, 6.906], [2.368, 2.18, 10.536], [0.509, 4.96, 9.899], [2.026, 5.938, 6.069], [8.436, 10.295, 11.518], [4.869, 8.801, 11.826], [6.8, 3.734, 9.028], [6.88, 1.986, 5.212], [7.811, 8.13, 5.447], [4.512, 8.522, 8.893], [0.859, 4.606, 8.365], [10.254, 1.619, 10.824], [1.288, 1.175, 11.186], [1.22, 8.806, 6.559], [1.086, 4.96, 11.421], [5.12, 5.3, 10.368], [9.922, 4.499, 5.822], [8.8, 5.603, 5.426], [1.813, 5.718, 7.67], [5.887, 7.891, 8.374], [0.166, 7.761, 12.147], [0.891, 3.71, 12.34], [5.094, 9.286, 15.884], [4.932, 5.23, 7.825], [3.539, 5.602, 5.603], [1.637, 10.268, 10.403], [1.483, 0.966, 12.744], [0.9, 5.006, 5.305], [4.776, 9.349, 10.279], [0.681, 9.27, 9.577], [7.844, 8.105, 10.087], [9.076, 8.009, 12.448], [4.967, 3.49, 5.911], [1.839, 7.519, 5.816], [1.234, 8.567, 13.051], [8.409, 1.913, 5.788], [7.998, 6.759, 7.663], [3.024, 1.074, 8.149], [5.523, 5.871, 22.206], [6.634, 4.121, 21.915], [4.18, 10.85, 19.53], [9.356, 0.618, 21.718], [-0.053, 2.384, 20.132], [6.965, 2.372, 23.729], [-0.067, 9.451, 20.071], [4.156, 2.368, 23.681], [9.355, 4.114, 21.713], [2.858, 0.618, 23.304], [2.496, 1.93, 16.258], [1.386, 0.617, 21.912], [6.636, 0.623, 21.916], [4.312, 7.423, 16.282], [0.271, 2.368, 22.194], [6.194, 6.396, 16.174], [0.273, 9.368, 22.197], [1.714, 9.369, 23.727], [1.713, 2.371, 23.72], [8.11, 4.118, 23.302], [0.272, 5.867, 22.195], [9.275, 4.017, 19.592], [5.068, 2.489, 16.341], [5.066, 4.348, 18.059], [5.523, 9.372, 22.204], [2.775, 7.473, 17.689], [9.107, 7.854, 19.57], [0.084, 7.586, 18.212], [4.107, 0.621, 21.721], [6.532, 5.964, 18.268], [3.886, 7.789, 19.632], [8.11, 0.62, 23.304], [6.967, 5.869, 23.731], [3.916, 4.357, 19.682], [9.408, 2.369, 23.674], [4.157, 5.87, 23.68], [1.385, 7.618, 21.913], [5.52, 2.371, 22.204], [3.793, 5.532, 15.833], [5.623, 0.611, 18.019], [2.859, 7.617, 23.305], [2.856, 4.118, 23.304], [9.31, 0.665, 19.596], [9.353, 7.617, 21.714], [4.156, 9.368, 23.677], [5.337, 5.835, 20.07], [1.714, 5.868, 23.726], [5.319, 9.335, 20.124], [4.874, 2.411, 19.852], [8.113, 7.618, 23.305], [6.966, 9.374, 23.731], [8.707, 6.292, 14.947], [3.472, 3.715, 16.469], [0.218, 2.068, 15.106], [4.105, 7.619, 21.72], [9.408, 5.866, 23.67], [4.105, 4.118, 21.722], [1.386, 4.12, 21.909], [9.408, 9.364, 23.673], [8.078, 9.538, 19.248], [7.912, 2.406, 19.392], [7.338, 4.338, 17.225], [2.453, 4.137, 18.185], [1.425, 5.961, 18.313], [2.771, 6.05, 19.866], [6.635, 7.622, 21.921], [4.199, 0.579, 16.12], [6.355, 2.496, 17.98], [5.33, 7.644, 18.142], [-0.309, 8.798, 15.813], [8.087, 5.828, 19.578], [9.979, 3.677, 17.705], [2.769, 9.354, 19.826], [7.754, 1.549, 16.742], [0.612, 5.9, 16.344], [6.914, 9.439, 17.304], [3.251, 7.633, 14.484], [2.157, 1.863, 14.324], [0.161, 5.591, 19.908], [3.193, 10.684, 17.797], [9.5, 2.285, 16.522], [6.442, 8.787, 12.264], [9.69, 7.202, 16.376], [8.146, 7.422, 17.596], [1.274, 9.61, 17.641], [6.104, 4.714, 13.991], [2.395, 10.106, 15.013], [0.121, 4.523, 14.306], [3.938, 1.446, 14.182], [3.947, 5.43, 13.614], [-0.367, 0.848, 17.756], [2.486, 3.767, 14.509], [8.666, 3.609, 15.164], [7.308, 4.994, 15.299]]}, "run_times": ["melt and quench of 2 cells with the learned potential PET-MAD, 64 runs (166 atoms): 2,098 to 5,606 s each on 4 vCPUs (AMD EPYC, Intel Xeon).", "r²SCAN relaxation, 128 runs (166 atoms): 123 to 838 s each on 16 vCPUs (AMD EPYC, Intel Xeon).", "HSE06 single point, 4 runs (166 atoms): 647 to 908 s each on 16 vCPUs (AMD EPYC, Intel Xeon)."]}